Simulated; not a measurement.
{"formula": "CaPtIn", "space_group": "Pnma", "property": "surface energy and work function", "of": {"face": "(2 1 0)", "termination": "Pt, with Ca at 0.28 Å beneath it as cut"}, "method": {"name": "r²SCAN on a slab", "program": "dft", "known_error": "In our r²SCAN tests, work functions were 0.2 eV too low on average and up to 0.7 (37 faces of 16 crystals), and five elements' mean surface energies within 21% of measurement; compounds' are untested."}, "notes": ["The surface stress is rough: in our test on one face of a metal, it went from 0.8 to 1.9 N/m with the mesh and the thickness.", "The cut breaks 12.5 Ca–In (3.35 to 3.45 Å), 8.4 Ca–Pt (3.13 Å), 8.4 Pt–In (2.77 to 2.81 Å), 2.1 Ca–Ca (3.72 Å) and 2.1 In–In (3.27 Å) bonds per nm², for the two new faces together.", "The slab is bare and stoichiometric. A learned potential (PET-OMat) chose its cut and starting positions, from which r²SCAN relaxed it. A reconstruction may have been missed, and no other thickness was tried.", "The values leave out spin–orbit coupling."], "structure": {"cell": {"a": 7.289, "b": 4.398, "c": 8.379}, "sites": [["Ca", "4c", 0.0305, 0.25, 0.1773], ["Pt", "4c", 0.2688, 0.25, 0.8768], ["In", "4c", 0.1484, 0.25, 0.565]], "relaxed_in": "r²SCAN", "starting_structure": "a measured one from the Crystallography Open Database", "slab": {"atoms": 48, "thickness_A": 11.2, "surface_cell": {"a": 8.38, "b": 11.42, "gamma": 90.0}}}, "values": {"surface_energy_J_per_m2": 0.85, "work_function_eV": 3.58, "tensile_surface_stress_averaged_over_directions_N_per_m": 1.0, "outer_atoms_move_out_from_slab_middle_A": {"Pt": -0.36}}, "ground_state": {"method": "r²SCAN", "program": "dft", "energy_above_hull_meV_per_atom": 0, "magnetic_order": "none"}, "run_times": {"this_property": ["The learned potential PET-OMat, first guess at the structure, which DFT may not use (12 atoms): 11 s on 4 vCPUs (AMD EPYC).", "The learned potential PET-OMat, screening and relaxations of candidate slabs, 3 runs (at most 112 atoms): from 28 s (1 face) to 2.1 min (13 faces) on 16 vCPUs, summing to 3.3 min.", "r²SCAN relaxation in a fixed cell, 3 runs (cell with vacuum, 4 steps): from 33 s (24 atoms, 45 k-points) to 79 s (48 atoms, 20 k-points) on 16 vCPUs (AMD EPYC), summing to 2.6 min.", "r²SCAN single point, 6 runs: from 18 s (12 atoms, 819 k-points) to 83 s (24 atoms, 104 k-points, cell with vacuum) on 16 vCPUs (AMD EPYC), summing to 4.2 min.", "Together these used 2.7 vCPU-hours.", "These runs were for 3 cuts of its faces together."]}}